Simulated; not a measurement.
{"formula": "RbRh(SeO4)2", "space_group": "R-3", "property": "band gap", "method": {"name": "HSE06, without phonons or spin–orbit coupling, but for the values that name the coupling", "program": "dft", "known_error": "In our tests on 13 compounds of Ru, Rh or Os without moments, to which it gave under 2.3 eV, HSE06's gap was always wider than the measured one, by 0.35 eV on average."}, "notes": ["If this gap lies between the filled and the empty d levels of Rh, excitations within that shell can absorb light far below it.", "HSE06's band edges were sought on its k-mesh, at points where the ground state's bands lie at or near their edges, and where its own levels pointed to a narrower gap. So a place that symmetry doesn't fix is usually taken from those bands, and is only rough.", "Coordinates of k are in the reciprocal axes of the conventional cell."], "values": {"band_gap_eV": 3.86, "gap_type": "indirect, but nearly direct", "valence_top_at": "zone-boundary point k = (0.5, 0, 0.5)", "conduction_bottom_at": "near k = (0.33, −0.21, 1.5)", "least_direct_gap_eV": 3.89, "least_direct_gap_at": "near k = (0.24, 0.14, 1.34)", "band_gap_with_spin_orbit_eV": 3.86}, "structure": {"cell": {"a": 4.911, "c": 26.084}, "sites": [["Rb", "3a", 0, 0, 0], ["Rh", "3b", 0, 0, 0.5], ["Se", "6c", 0, 0, 0.2328], ["O", "6c", 0, 0, 0.2949], ["O", "18f", -0.0029, 0.3454, 0.12]], "relaxed_in": "r²SCAN", "starting_structure": "a calculated one from the Alexandria database"}, "ground_state": {"method": "r²SCAN", "program": "dft", "energy_above_hull_meV_per_atom": 3, "band_gap_eV": 2.23, "magnetic_order": "none"}, "notes_on_the_results": {"notes": ["Spin–orbit coupling doesn't change the gap in r²SCAN on this structure, and so is taken not to change HSE06's."]}, "run_times": {"this_property": ["HSE06 single point with band energies (12 atoms, 50 k-points, bands at 5 k-points): 14 s on 16 vCPUs (AMD EPYC).", "r²SCAN+SOC single point with band energies (12 atoms, 50 k-points, with a search for the band edges over many further k-points): 14 s on 16 vCPUs (Intel Xeon).", "Together these used 7.5 vCPU-minutes.", "Of these, the runs added for a study of the band edges with spin–orbit coupling (methods run: r²SCAN+SOC) used 3.7 vCPU-minutes.", "A calculation may also rest on runs that weren't added for it."]}}